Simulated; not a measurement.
{"material": "VIr₃ on ZnSe(110)", "family": "metallic compounds on III–V and II–VI semiconductors", "design": {"semiconductor": "ZnSe", "face": "(110)", "contact": "VIr3"}, "name": "VIr₃ on ZnSe(110)", "semiconductor": "ZnSe", "semiconductor_face": "(110)", "contact": "VIr3", "contact_structure": "relaxed from COD 1538096", "contact_space_group": "Pm-3m", "spin": "none, so any magnetic order is left out", "terminating_element": null, "segregated_element": null, "method": "Periodic cells of alternating semiconductor and contact, each with two interfaces and its own orientation of the contact, which takes the strain. The learned potential PET-MAD chose each cell's endings and arrangement. Our DFT code then relaxed all but the semiconductor's middle in r²SCAN (PAW, 480 eV). A barrier joins r²SCAN's Fermi level to the bulk's HSE06 band edges through the electrostatic potential in that middle, with spin–orbit coupling in the valence edge. It and the interface energy are means of the cell's two interfaces. The interface energy is against the bulk semiconductor and the strained contact, whose strain energy is the learned potential's, at the chemical potentials given, which are in the middle of any range that is left free, and against the pure element for any added atoms. That with no reservoir has each cell at the potentials that favour it least, of those that the two crystals allow. A relaxation has settled once its forces are under 0.12 eV/Å and the next step promises under 0.03 eV, or once they are under 0.35 eV/Å and two steps have gained under 0.03 eV.", "check_against_measurements": {"summary": "This method failed its comparison with measurements on such contacts. Against 47 published barriers of cleanly laid contacts on III–V crystals, nearly all pure metals and two on an antimony-covered face, it was 0.30 eV off (root mean square), and 0.19 eV too low on average. The difference between two contacts on one crystal was 0.22 eV off, which is worse than the 0.17 eV of predicting none, though the difference between two semiconductors under one metal did beat that. These compounds, the ordered alloys and interface energies are unchecked. So these values are this method's, and aren't known to be a real contact's.", "properties": {}}, "notes": ["every interface is clean and at 0 K; the search lets the outer 3 to 4 Å of each crystal mix, which for a reactive metal can take up most or all of the contact, as that may be only 11 Å thick", "the search is short and can miss the lowest arrangement, and the barriers have no image lowering or band bending", "the k-mesh is shifted to leave out the zone's centre, so states at a band's very edge aren't sampled; a negative barrier means that the Fermi level lies in the band, and its size is rough", "VASP supplied the band edges' small steps from the k-mesh to the true extrema, and the spin–orbit shift", "the comparison with measurements above has no II–VI crystal; in a separate one, electron barriers on ZnS, ZnTe and CdTe were nearly 0.4 eV too low"], "electron_barrier_eV": 0.61, "hole_barrier_eV": 1.68, "hse06_band_gap_eV": 2.29, "interface_energy_J_per_m2": 1.62, "interface_energy_with_no_reservoir_J_per_m2": 2.15, "values_are": "means over the cells", "cells_without_a_result": 0, "barrier_standard_error_eV": 0.17, "barrier_standard_error_is": "from the difference between a cell's two interfaces", "chemical_potentials_against_the_elements_eV": {"Zn": -0.85, "Se": -0.85, "V": -1.07, "Ir": -0.36}, "cells": [{"contact_face": "(100)", "contact_strains_percent": [5.2, -0.8], "area_angstrom2": 90.8, "formula": "Ir66Se53V18Zn50", "electron_barrier_eV": 0.55, "hole_barrier_eV": 1.75, "interface_energy_J_per_m2": 1.57, "rough_electron_barriers_at_the_semiconductors_upper_and_lower_faces_from_the_field_in_its_middle_eV": [0.38, 0.71], "k_mesh": [4, 2, 1], "largest_force_eV_per_angstrom": 0.038, "relaxation_settled": true, "thickest_mixed_layer_angstrom": 0.0, "contact_atoms": 84, "contact_atoms_over_3.6_angstrom_from_the_semiconductors": 51, "structure_from_the_learned_potential": {"lattice_angstrom": [[8.015, 0.0, 0.0], [0.0, 11.334, 0.0], [-2.676, -2.117, 39.514]], "species": ["Ir", "Ir", "Ir", "Ir", "Ir", "Ir", "V", "V", "V", "V", "V", "V", "Ir", "Ir", "Ir", "Ir", "Ir", "Ir", "Ir", "Ir", "Ir", "Ir", "Ir", "Ir", "Se", "Se", "Se", "Se", "Zn", "Zn", "Se", "Se", "Se", "Se", "Se", "Zn", "Zn", "Zn", "Zn", "Zn", "Zn", "Zn", "Zn", "Se", "Se", "Se", "Se", "Se", "Se", "Se", "Se", "Zn", "Zn", "Zn", "Zn", "Se", "Se", "Se", "Se", "Zn", "Zn", "Zn", "Zn", "Se", "Se", "Se", "Se", "Zn", "Zn", "Zn", "Zn", "Se", "Se", "Se", "Se", "Zn", "Zn", "Zn", "Zn", "Se", "Se", "Se", "Se", "Zn", "Zn", "Zn", "Zn", "Se", "Se", "Se", "Se", "Zn", "Zn", "Zn", "Zn", "Se", "Se", "Se", "Se", "Zn", "Zn", "Zn", "Zn", "Se", "Se", "Se", "Se", "Zn", "Zn", "Zn", "Zn", "Zn", "Zn", "Zn", "Zn", "Se", "Se", "Se", "Se", "Se", "Se", "Zn", "Zn", "Zn", "Zn", "Se", "Se", "Ir", "Ir", "Ir", "Ir", "Ir", "Ir", "Ir", "Ir", "Ir", "Ir", "Ir", "Ir", "V", "V", "V", "V", "V", "V", "Ir", "Ir", "Ir", "Ir", "Ir", "Ir", "Ir", "Ir", "Ir", "Ir", "Ir", "Ir", "Ir", "Ir", "Ir", "Ir", "Ir", "Ir", "V", "V", "V", "V", "V", "V", "Ir", "Ir", "Ir", "Ir", "Ir", "Ir", "Ir", "Ir", "Ir", "Ir", "Ir", "Ir", "Ir", "Ir", "Ir", "Ir", "Ir", "Ir"], "cartesian_positions_angstrom": [[3.639, 1.698, -16.059], [7.629, 5.521, -16.032], [7.603, 1.646, -16.023], [3.545, 9.237, -16.008], [3.638, 5.461, -16.011], [7.66, 9.242, -16.01], [1.67, 3.586, -15.983], [5.635, 3.575, -15.974], [5.639, 7.337, -15.962], [5.677, 11.167, -15.949], [1.623, 11.116, -15.933], [1.661, 7.37, -15.937], [5.615, 9.226, -14.286], [7.642, 3.589, -14.276], [1.629, 1.703, -14.272], [5.622, 1.702, -14.225], [3.638, 11.171, -14.222], [7.62, 7.371, -14.202], [3.638, 3.537, -14.207], [1.63, 5.463, -14.207], [5.639, 5.455, -14.198], [3.625, 7.354, -14.173], [7.623, 11.123, -14.144], [1.634, 9.255, -14.136], [7.687, 1.782, -12.673], [3.712, 9.306, -12.584], [7.706, 5.422, -12.58], [3.664, 5.391, -12.574], [3.523, 1.683, -12.428], [6.426, 8.269, -12.066], [0.251, 9.87, -12.065], [1.904, 7.269, -10.126], [2.154, 1.492, -10.148], [6.009, 1.38, -10.049], [5.928, 7.146, -9.998], [0.111, 11.422, -10.011], [3.821, 5.891, -9.88], [0.0, 5.884, -9.818], [4.055, 0.237, -9.468], [6.025, 2.778, -8.066], [2.047, 2.838, -8.049], [1.92, 8.44, -8.022], [6.045, 8.546, -7.973], [4.035, 4.274, -8.073], [8.018, 4.228, -8.061], [0.013, 9.958, -8.033], [3.966, 9.813, -7.923], [6.011, 7.084, -6.011], [6.011, 1.417, -6.011], [2.004, 7.084, -6.011], [2.004, 1.417, -6.011], [0.0, 0.0, -6.011], [0.0, 5.667, -6.011], [4.007, 0.0, -6.011], [4.007, 5.667, -6.011], [0.0, 9.918, -4.007], [0.0, 4.25, -4.007], [4.007, 9.918, -4.007], [4.007, 4.25, -4.007], [2.004, 2.834, -4.007], [2.004, 8.501, -4.007], [6.011, 2.834, -4.007], [6.011, 8.501, -4.007], [2.004, 1.417, -2.004], [2.004, 7.084, -2.004], [6.011, 1.417, -2.004], [6.011, 7.084, -2.004], [4.007, 5.667, -2.004], [4.007, 0.0, -2.004], [0.0, 5.667, -2.004], [0.0, 0.0, -2.004], [4.007, 4.25, 0.0], [4.007, 9.918, 0.0], [0.0, 4.25, 0.0], [0.0, 9.918, 0.0], [6.011, 8.501, 0.0], [6.011, 2.834, 0.0], [2.004, 8.501, 0.0], [2.004, 2.834, 0.0], [6.011, 7.084, 2.004], [6.011, 1.417, 2.004], [2.004, 7.084, 2.004], [2.004, 1.417, 2.004], [0.0, 0.0, 2.004], [0.0, 5.667, 2.004], [4.007, 0.0, 2.004], [4.007, 5.667, 2.004], [0.0, 9.918, 4.007], [0.0, 4.25, 4.007], [4.007, 9.918, 4.007], [4.007, 4.25, 4.007], [2.004, 2.834, 4.007], [2.004, 8.501, 4.007], [6.011, 2.834, 4.007], [6.011, 8.501, 4.007], [2.004, 1.417, 6.011], [2.004, 7.084, 6.011], [6.011, 1.417, 6.011], [6.011, 7.084, 6.011], [4.007, 5.667, 6.011], [4.007, 0.0, 6.011], [0.0, 5.667, 6.011], [0.0, 0.0, 6.011], [4.018, 4.258, 8.008], [0.011, 4.259, 8.008], [3.992, 9.899, 8.062], [7.999, 9.899, 8.062], [6.04, 2.875, 7.943], [2.032, 2.875, 7.943], [5.971, 8.482, 8.024], [1.964, 8.482, 8.024], [4.256, 11.397, 9.95], [0.248, 11.396, 9.95], [7.818, 5.707, 9.95], [3.811, 5.706, 9.949], [6.249, 1.434, 9.923], [2.241, 1.433, 9.922], [1.826, 7.091, 10.068], [5.833, 7.091, 10.068], [0.066, 4.227, 11.987], [4.074, 4.227, 11.986], [1.883, 2.58, 11.996], [5.891, 2.58, 11.997], [1.093, 7.206, 12.42], [5.094, 7.206, 12.418], [0.817, 10.826, 12.503], [4.826, 10.826, 12.504], [4.941, 5.255, 14.104], [0.934, 5.254, 14.105], [0.965, 1.474, 14.133], [4.972, 1.475, 14.134], [6.95, 10.901, 14.147], [2.942, 10.902, 14.144], [0.942, 8.993, 14.168], [2.961, 3.344, 14.157], [6.968, 3.346, 14.159], [4.95, 8.992, 14.167], [2.976, 7.155, 14.209], [6.982, 7.154, 14.204], [2.939, 5.27, 15.846], [6.947, 5.274, 15.851], [2.937, 1.466, 15.88], [6.95, 1.466, 15.874], [6.95, 9.008, 15.886], [2.947, 9.014, 15.885], [0.996, 3.354, 15.936], [5.0, 3.357, 15.935], [0.929, 10.92, 15.949], [4.932, 10.919, 15.947], [0.976, 7.09, 15.969], [4.992, 7.089, 15.972], [6.968, 7.131, 17.87], [6.968, 3.353, 17.851], [6.953, 10.913, 17.856], [2.96, 7.13, 17.857], [2.961, 3.356, 17.855], [2.946, 10.91, 17.863], [0.956, 5.237, 17.877], [0.95, 1.467, 17.848], [0.947, 9.029, 17.849], [4.966, 5.234, 17.885], [4.955, 1.467, 17.842], [4.955, 9.031, 17.848], [6.97, 5.234, 19.71], [6.96, 1.466, 19.711], [6.98, 9.025, 19.716], [2.957, 5.249, 19.721], [2.978, 1.467, 19.701], [2.956, 9.009, 19.719], [0.965, 7.128, 19.725], [0.944, 3.356, 19.72], [0.935, 10.91, 19.72], [4.946, 7.139, 19.721], [4.96, 3.338, 19.725], [4.955, 10.922, 19.718], [6.963, 7.132, 21.579], [6.967, 3.362, 21.592], [6.951, 10.908, 21.596], [2.95, 7.135, 21.614], [2.956, 3.353, 21.579], [2.959, 10.914, 21.574], [0.952, 5.24, 21.607], [0.944, 1.473, 21.566], [0.945, 9.015, 21.576], [4.954, 5.251, 21.565], [4.959, 1.474, 21.612], [4.952, 9.018, 21.569]]}, "structure_relaxed_in_r2scan": {"lattice_angstrom": [[8.015, 0.0, 0.0], [0.0, 11.334, 0.0], [-2.673, -2.12, 39.47]], "species": ["Ir", "Ir", "Ir", "Ir", "Ir", "Ir", "V", "V", "V", "V", "V", "V", "Ir", "Ir", "Ir", "Ir", "Ir", "Ir", "Ir", "Ir", "Ir", "Ir", "Ir", "Ir", "Se", "Se", "Se", "Se", "Zn", "Zn", "Se", "Se", "Se", "Se", "Se", "Zn", "Zn", "Zn", "Zn", "Zn", "Zn", "Zn", "Zn", "Se", "Se", "Se", "Se", "Se", "Se", "Se", "Se", "Zn", "Zn", "Zn", "Zn", "Se", "Se", "Se", "Se", "Zn", "Zn", "Zn", "Zn", "Se", "Se", "Se", "Se", "Zn", "Zn", "Zn", "Zn", "Se", "Se", "Se", "Se", "Zn", "Zn", "Zn", "Zn", "Se", "Se", "Se", "Se", "Zn", "Zn", "Zn", "Zn", "Se", "Se", "Se", "Se", "Zn", "Zn", "Zn", "Zn", "Se", "Se", "Se", "Se", "Zn", "Zn", "Zn", "Zn", "Se", "Se", "Se", "Se", "Zn", "Zn", "Zn", "Zn", "Zn", "Zn", "Zn", "Zn", "Se", "Se", "Se", "Se", "Se", "Se", "Zn", "Zn", "Zn", "Zn", "Se", "Se", "Ir", "Ir", "Ir", "Ir", "Ir", "Ir", "Ir", "Ir", "Ir", "Ir", "Ir", "Ir", "V", "V", "V", "V", "V", "V", "Ir", "Ir", "Ir", "Ir", "Ir", "Ir", "Ir", "Ir", "Ir", "Ir", "Ir", "Ir", "Ir", "Ir", "Ir", "Ir", "Ir", "Ir", "V", "V", "V", "V", "V", "V", "Ir", "Ir", "Ir", "Ir", "Ir", "Ir", "Ir", "Ir", "Ir", "Ir", "Ir", "Ir", "Ir", "Ir", "Ir", "Ir", "Ir", "Ir"], "cartesian_positions_angstrom": [[3.645, 1.705, -16.038], [7.636, 5.507, -16.04], [7.604, 1.649, -16.038], [3.547, 9.236, -16.018], [3.636, 5.481, -16.015], [7.653, 9.232, -15.986], [1.676, 3.585, -15.945], [5.608, 3.568, -15.927], [5.655, 7.348, -15.938], [5.65, 11.18, -15.916], [1.634, 11.129, -15.902], [1.641, 7.38, -15.914], [5.618, 9.237, -14.288], [7.646, 3.589, -14.282], [1.624, 1.707, -14.288], [5.635, 1.701, -14.233], [3.646, 11.157, -14.224], [7.625, 7.356, -14.207], [3.639, 3.564, -14.207], [1.632, 5.478, -14.236], [5.638, 5.466, -14.227], [3.638, 7.364, -14.177], [7.641, 11.132, -14.16], [1.637, 9.262, -14.157], [7.695, 1.782, -12.675], [3.731, 9.343, -12.579], [7.713, 5.434, -12.6], [3.668, 5.385, -12.582], [3.486, 1.692, -12.445], [6.446, 8.234, -12.082], [0.214, 9.872, -12.058], [1.89, 7.267, -10.131], [2.166, 1.483, -10.134], [6.02, 1.395, -10.019], [5.917, 7.145, -9.991], [0.108, 11.429, -10.041], [3.808, 5.88, -9.911], [-0.015, 5.876, -9.838], [4.069, 0.24, -9.443], [6.023, 2.793, -8.064], [2.052, 2.838, -8.064], [1.911, 8.43, -8.043], [6.057, 8.554, -7.986], [4.031, 4.283, -8.067], [8.024, 4.231, -8.052], [0.017, 9.965, -8.033], [3.964, 9.801, -7.907], [6.011, 7.084, -6.011], [6.011, 1.417, -6.011], [2.004, 7.084, -6.011], [2.004, 1.417, -6.011], [0.0, 0.0, -6.011], [0.0, 5.667, -6.011], [4.007, 0.0, -6.011], [4.007, 5.667, -6.011], [0.0, 9.918, -4.007], [0.0, 4.25, -4.007], [4.007, 9.918, -4.007], [4.007, 4.25, -4.007], [2.004, 2.834, -4.007], [2.004, 8.501, -4.007], [6.011, 2.834, -4.007], [6.011, 8.501, -4.007], [2.004, 1.417, -2.004], [2.004, 7.084, -2.004], [6.011, 1.417, -2.004], [6.011, 7.084, -2.004], [4.007, 5.667, -2.004], [4.007, 0.0, -2.004], [0.0, 5.667, -2.004], [0.0, 0.0, -2.004], [4.007, 4.25, 0.0], [4.007, 9.918, 0.0], [0.0, 4.25, 0.0], [0.0, 9.918, 0.0], [6.011, 8.501, 0.0], [6.011, 2.834, 0.0], [2.004, 8.501, 0.0], [2.004, 2.834, 0.0], [6.011, 7.084, 2.004], [6.011, 1.417, 2.004], [2.004, 7.084, 2.004], [2.004, 1.417, 2.004], [0.0, 0.0, 2.004], [0.0, 5.667, 2.004], [4.007, 0.0, 2.004], [4.007, 5.667, 2.004], [0.0, 9.918, 4.007], [0.0, 4.25, 4.007], [4.007, 9.918, 4.007], [4.007, 4.25, 4.007], [2.004, 2.834, 4.007], [2.004, 8.501, 4.007], [6.011, 2.834, 4.007], [6.011, 8.501, 4.007], [2.004, 1.417, 6.011], [2.004, 7.084, 6.011], [6.011, 1.417, 6.011], [6.011, 7.084, 6.011], [4.007, 5.667, 6.011], [4.007, 0.0, 6.011], [0.0, 5.667, 6.011], [0.0, 0.0, 6.011], [4.012, 4.253, 7.994], [0.005, 4.253, 7.994], [3.987, 9.912, 8.06], [7.994, 9.912, 8.06], [6.032, 2.87, 7.964], [2.025, 2.869, 7.964], [5.965, 8.494, 8.03], [1.957, 8.495, 8.03], [4.284, 11.381, 9.995], [0.277, 11.382, 9.996], [7.763, 5.691, 9.962], [3.756, 5.692, 9.962], [6.272, 1.435, 9.929], [2.266, 1.435, 9.93], [1.775, 7.09, 10.036], [5.783, 7.089, 10.035], [0.103, 4.272, 11.97], [4.111, 4.276, 11.972], [1.854, 2.56, 12.025], [5.861, 2.56, 12.024], [1.128, 7.232, 12.422], [5.137, 7.233, 12.422], [0.809, 10.832, 12.524], [4.818, 10.832, 12.522], [4.933, 5.256, 14.139], [0.928, 5.257, 14.138], [0.96, 1.464, 14.152], [4.968, 1.464, 14.151], [6.957, 10.908, 14.197], [2.951, 10.908, 14.199], [0.932, 9.01, 14.185], [2.964, 3.349, 14.174], [6.969, 3.351, 14.175], [4.938, 9.009, 14.185], [2.974, 7.155, 14.209], [6.981, 7.155, 14.209], [2.918, 5.263, 15.833], [6.927, 5.263, 15.834], [2.921, 1.479, 15.862], [6.93, 1.479, 15.858], [6.932, 9.012, 15.874], [2.929, 9.011, 15.872], [1.01, 3.346, 15.939], [5.016, 3.348, 15.939], [0.961, 10.913, 15.978], [4.968, 10.913, 15.975], [0.998, 7.111, 15.975], [5.005, 7.114, 15.975], [6.976, 7.131, 17.858], [6.977, 3.345, 17.862], [6.965, 10.909, 17.878], [2.965, 7.131, 17.858], [2.969, 3.352, 17.86], [2.957, 10.904, 17.881], [0.971, 5.235, 17.866], [0.972, 1.473, 17.853], [0.959, 9.026, 17.86], [4.982, 5.233, 17.871], [4.978, 1.469, 17.859], [4.97, 9.029, 17.865], [6.963, 5.248, 19.696], [6.955, 1.466, 19.711], [6.968, 9.021, 19.707], [2.953, 5.251, 19.709], [2.966, 1.469, 19.695], [2.958, 9.011, 19.712], [0.965, 7.132, 19.714], [0.966, 3.354, 19.704], [0.948, 10.911, 19.707], [4.968, 7.128, 19.7], [4.971, 3.353, 19.702], [4.961, 10.914, 19.712], [6.964, 7.122, 21.549], [6.969, 3.362, 21.552], [6.965, 10.908, 21.575], [2.96, 7.122, 21.577], [2.962, 3.347, 21.55], [2.962, 10.912, 21.556], [0.958, 5.238, 21.564], [0.95, 1.468, 21.555], [0.958, 9.013, 21.554], [4.96, 5.257, 21.551], [4.969, 1.477, 21.565], [4.954, 9.007, 21.54]]}}, {"contact_face": "(100)", "contact_strains_percent": [5.2, -0.8], "area_angstrom2": 90.8, "formula": "Ir66Se59V18Zn60", "electron_barrier_eV": 0.67, "hole_barrier_eV": 1.62, "interface_energy_J_per_m2": 1.68, "rough_electron_barriers_at_the_semiconductors_upper_and_lower_faces_from_the_field_in_its_middle_eV": [0.39, 0.96], "k_mesh": [6, 2, 1], "largest_force_eV_per_angstrom": 0.117, "relaxation_settled": true, "thickest_mixed_layer_angstrom": 0.0, "contact_atoms": 84, "contact_atoms_over_3.6_angstrom_from_the_semiconductors": 46, "structure_from_the_learned_potential": {"lattice_angstrom": [[0.0, 5.667, 0.0], [-16.029, 0.0, 0.0], [6.298, 2.827, 43.242]], "species": ["Ir", "Ir", "Ir", "Ir", "Ir", "Ir", "V", "V", "V", "V", "V", "V", "Ir", "Ir", "Ir", "Ir", "Ir", "Ir", "Ir", "Ir", "Ir", "Ir", "Ir", "Ir", "Se", "Se", "Se", "Zn", "Zn", "Zn", "Zn", "Zn", "Se", "Se", "Zn", "Se", "Se", "Zn", "Zn", "Se", "Se", "Se", "Se", "Zn", "Zn", "Zn", "Zn", "Zn", "Zn", "Zn", "Zn", "Se", "Se", "Se", "Se", "Se", "Se", "Se", "Se", "Zn", "Zn", "Zn", "Zn", "Se", "Se", "Se", "Se", "Zn", "Zn", "Zn", "Zn", "Se", "Se", "Se", "Se", "Zn", "Zn", "Zn", "Zn", "Se", "Se", "Se", "Se", "Zn", "Zn", "Zn", "Zn", "Se", "Se", "Se", "Se", "Zn", "Zn", "Zn", "Zn", "Se", "Se", "Se", "Se", "Zn", "Zn", "Zn", "Zn", "Se", "Se", "Se", "Se", "Zn", "Zn", "Zn", "Zn", "Se", "Se", "Se", "Se", "Zn", "Zn", "Zn", "Zn", "Zn", "Se", "Se", "Zn", "Zn", "Zn", "Se", "Se", "Zn", "Zn", "Se", "Se", "Zn", "Zn", "Se", "Se", "Se", "Se", "Zn", "Zn", "Zn", "Zn", "Se", "Se", "Ir", "Ir", "Ir", "Ir", "Ir", "Ir", "Ir", "Ir", "Ir", "Ir", "Ir", "Ir", "V", "V", "V", "V", "V", "V", "Ir", "Ir", "Ir", "Ir", "Ir", "Ir", "Ir", "Ir", "Ir", "Ir", "Ir", "Ir", "Ir", "Ir", "Ir", "Ir", "Ir", "Ir", "V", "V", "V", "V", "V", "V", "Ir", "Ir", "Ir", "Ir", "Ir", "Ir", "Ir", "Ir", "Ir", "Ir", "Ir", "Ir", "Ir", "Ir", "Ir", "Ir", "Ir", "Ir"], "cartesian_positions_angstrom": [[-2.295, 1.881, -17.861], [-12.989, 1.865, -17.816], [-15.642, 4.722, -17.827], [-4.965, 4.713, -17.816], [-7.636, 1.859, -17.797], [-10.308, 4.705, -17.805], [-10.298, 1.79, -17.79], [-15.655, 1.787, -17.798], [-4.961, 1.784, -17.789], [-2.29, 4.631, -17.743], [-12.986, 4.646, -17.726], [-7.628, 4.64, -17.701], [-0.95, 3.264, -16.061], [-3.631, 3.254, -16.056], [-3.621, 0.444, -16.049], [-0.966, 0.439, -16.053], [-11.63, 0.436, -16.01], [-11.631, 3.252, -16.017], [-14.338, 3.277, -15.998], [-8.989, 3.254, -15.987], [-14.33, 0.442, -15.984], [-8.987, 0.427, -15.972], [-6.271, 3.263, -15.977], [-6.281, 0.431, -15.973], [-2.265, 1.859, -14.4], [-13.018, 1.852, -14.376], [-7.622, 1.835, -14.367], [-15.779, 4.74, -14.3], [-4.829, 4.713, -14.288], [-13.046, 4.724, -14.238], [-10.327, 4.613, -14.205], [-7.574, 4.708, -14.197], [-11.952, 4.424, -12.107], [-4.038, 4.274, -12.012], [-2.053, 2.851, -11.969], [-16.0, 4.142, -11.982], [-8.135, 4.263, -11.932], [-13.825, 2.987, -11.726], [-6.114, 3.171, -11.477], [-10.036, 1.588, -10.173], [-2.001, 1.394, -10.046], [-13.995, 1.376, -9.985], [-6.034, 1.381, -9.934], [-16.014, 5.666, -10.021], [-8.177, 5.777, -9.991], [-4.018, 5.693, -9.974], [-11.868, 5.761, -9.964], [-10.015, 2.765, -8.075], [-1.996, 2.829, -8.006], [-13.999, 2.853, -7.989], [-6.048, 2.867, -7.965], [0.002, 4.249, -8.029], [-12.005, 4.254, -8.027], [-8.04, 4.27, -8.022], [-4.003, 4.239, -8.016], [-14.025, 1.417, -6.011], [-10.018, 1.417, -6.011], [-6.011, 1.417, -6.011], [-2.004, 1.417, -6.011], [-12.022, 0.0, -6.011], [-8.014, 0.0, -6.011], [-4.007, 0.0, -6.011], [0.0, 0.0, -6.011], [-12.022, 4.25, -4.007], [-8.014, 4.25, -4.007], [-4.007, 4.25, -4.007], [0.0, 4.25, -4.007], [-10.018, 2.834, -4.007], [-6.011, 2.834, -4.007], [-2.004, 2.834, -4.007], [-14.025, 2.834, -4.007], [-10.018, 1.417, -2.004], [-6.011, 1.417, -2.004], [-2.004, 1.417, -2.004], [-14.025, 1.417, -2.004], [-8.014, 0.0, -2.004], [-4.007, 0.0, -2.004], [0.0, 0.0, -2.004], [-12.022, 0.0, -2.004], [-8.014, 4.25, 0.0], [-4.007, 4.25, 0.0], [0.0, 4.25, 0.0], [-12.022, 4.25, 0.0], [-6.011, 2.834, 0.0], [-2.004, 2.834, 0.0], [-14.025, 2.834, 0.0], [-10.018, 2.834, 0.0], [-6.011, 1.417, 2.004], [-2.004, 1.417, 2.004], [-14.025, 1.417, 2.004], [-10.018, 1.417, 2.004], [-4.007, 0.0, 2.004], [0.0, 0.0, 2.004], [-12.022, 0.0, 2.004], [-8.014, 0.0, 2.004], [-4.007, 4.25, 4.007], [0.0, 4.25, 4.007], [-12.022, 4.25, 4.007], [-8.014, 4.25, 4.007], [-2.004, 2.834, 4.007], [-14.025, 2.834, 4.007], [-10.018, 2.834, 4.007], [-6.011, 2.834, 4.007], [-2.004, 1.417, 6.011], [-14.025, 1.417, 6.011], [-10.018, 1.417, 6.011], [-6.011, 1.417, 6.011], [0.0, 0.0, 6.011], [-12.022, 0.0, 6.011], [-8.014, 0.0, 6.011], [-4.007, 0.0, 6.011], [-4.007, 4.242, 7.991], [-8.049, 4.247, 8.028], [-15.993, 4.247, 8.028], [-12.022, 4.255, 8.066], [-6.036, 2.872, 7.946], [-1.974, 2.872, 7.946], [-10.04, 2.8, 8.038], [-14.001, 2.799, 8.039], [-4.006, 5.76, 9.884], [-1.976, 1.41, 9.916], [-6.036, 1.413, 9.918], [-8.018, 5.658, 10.018], [-16.022, 5.654, 10.021], [-12.02, 5.628, 10.106], [-10.014, 1.395, 10.113], [-14.03, 1.394, 10.114], [-2.022, 2.935, 11.738], [-5.984, 2.942, 11.737], [-4.002, 4.348, 11.878], [-12.016, 4.111, 12.096], [-9.894, 2.847, 12.074], [-14.137, 2.848, 12.074], [-7.931, 4.325, 12.1], [-0.078, 4.321, 12.104], [-5.395, 1.801, 13.955], [-2.625, 1.805, 13.96], [-4.006, 4.675, 14.3], [-6.934, 4.702, 14.347], [-1.079, 4.702, 14.348], [-12.021, 4.761, 14.398], [-14.609, 1.83, 14.474], [-9.438, 1.831, 14.474], [-5.398, 3.229, 15.962], [-2.613, 3.23, 15.962], [-2.626, 0.419, 15.994], [-5.387, 0.419, 15.996], [-13.348, 0.416, 16.13], [-10.698, 0.416, 16.131], [-13.324, 3.258, 16.131], [-10.718, 3.259, 16.132], [-16.0, 3.24, 16.13], [-8.044, 3.241, 16.128], [-8.052, 0.42, 16.155], [-15.991, 0.419, 16.156], [-4.007, 4.602, 17.744], [-14.686, 4.597, 17.826], [-9.357, 4.599, 17.825], [-12.024, 1.764, 17.872], [-6.685, 1.804, 17.86], [-1.329, 1.8, 17.863], [-4.005, 1.857, 17.81], [-6.645, 4.674, 17.858], [-1.372, 4.676, 17.86], [-12.024, 4.706, 17.935], [-14.672, 1.886, 17.938], [-9.371, 1.886, 17.937], [-13.366, 0.453, 19.822], [-10.686, 3.28, 19.829], [-2.684, 0.451, 19.769], [-0.011, 3.283, 19.796], [-8.011, 0.443, 19.781], [-5.334, 3.262, 19.772], [-16.035, 0.443, 19.784], [-13.361, 3.278, 19.833], [-5.332, 0.452, 19.767], [-2.68, 3.262, 19.775], [-10.682, 0.452, 19.822], [-8.006, 3.284, 19.796], [-14.703, 4.605, 21.675], [-12.023, 1.762, 21.656], [-4.005, 4.597, 21.667], [-1.346, 1.748, 21.639], [-9.344, 4.607, 21.668], [-6.666, 1.751, 21.635], [-14.723, 1.874, 21.671], [-12.025, 4.722, 21.667], [-4.008, 1.873, 21.666], [-1.356, 4.716, 21.645], [-9.33, 1.875, 21.667], [-6.658, 4.717, 21.64], [-13.367, 0.449, 23.516], [-10.686, 3.282, 23.51], [-2.674, 0.438, 23.54], [-0.014, 3.285, 23.526], [-8.008, 0.437, 23.523], [-5.347, 3.282, 23.528], [-16.041, 0.435, 23.537], [-13.362, 3.28, 23.514], [-5.344, 0.44, 23.535], [-2.67, 3.281, 23.533], [-10.683, 0.45, 23.518], [-8.005, 3.29, 23.515]]}, "structure_relaxed_in_r2scan": {"lattice_angstrom": [[0.0, 5.667, 0.0], [-16.029, 0.0, 0.0], [6.303, 2.806, 43.144]], "species": ["Ir", "Ir", "Ir", "Ir", "Ir", "Ir", "V", "V", "V", "V", "V", "V", "Ir", "Ir", "Ir", "Ir", "Ir", "Ir", "Ir", "Ir", "Ir", "Ir", "Ir", "Ir", "Se", "Se", "Se", "Zn", "Zn", "Zn", "Zn", "Zn", "Se", "Se", "Zn", "Se", "Se", "Zn", "Zn", "Se", "Se", "Se", "Se", "Zn", "Zn", "Zn", "Zn", "Zn", "Zn", "Zn", "Zn", "Se", "Se", "Se", "Se", "Se", "Se", "Se", "Se", "Zn", "Zn", "Zn", "Zn", "Se", "Se", "Se", "Se", "Zn", "Zn", "Zn", "Zn", "Se", "Se", "Se", "Se", "Zn", "Zn", "Zn", "Zn", "Se", "Se", "Se", "Se", "Zn", "Zn", "Zn", "Zn", "Se", "Se", "Se", "Se", "Zn", "Zn", "Zn", "Zn", "Se", "Se", "Se", "Se", "Zn", "Zn", "Zn", "Zn", "Se", "Se", "Se", "Se", "Zn", "Zn", "Zn", "Zn", "Se", "Se", "Se", "Se", "Zn", "Zn", "Zn", "Zn", "Zn", "Se", "Se", "Zn", "Zn", "Zn", "Se", "Se", "Zn", "Zn", "Se", "Se", "Zn", "Zn", "Se", "Se", "Se", "Se", "Zn", "Zn", "Zn", "Zn", "Se", "Se", "Ir", "Ir", "Ir", "Ir", "Ir", "Ir", "Ir", "Ir", "Ir", "Ir", "Ir", "Ir", "V", "V", "V", "V", "V", "V", "Ir", "Ir", "Ir", "Ir", "Ir", "Ir", "Ir", "Ir", "Ir", "Ir", "Ir", "Ir", "Ir", "Ir", "Ir", "Ir", "Ir", "Ir", "V", "V", "V", "V", "V", "V", "Ir", "Ir", "Ir", "Ir", "Ir", "Ir", "Ir", "Ir", "Ir", "Ir", "Ir", "Ir", "Ir", "Ir", "Ir", "Ir", "Ir", "Ir"], "cartesian_positions_angstrom": [[-2.295, 1.874, -17.865], [-12.989, 1.864, -17.82], [-15.645, 4.719, -17.783], [-4.973, 4.708, -17.774], [-7.639, 1.858, -17.796], [-10.31, 4.698, -17.771], [-10.303, 1.862, -17.729], [-15.676, 1.869, -17.723], [-4.95, 1.864, -17.71], [-2.296, 4.71, -17.653], [-12.982, 4.706, -17.684], [-7.635, 4.697, -17.671], [-0.967, 3.277, -16.056], [-3.618, 3.268, -16.053], [-3.619, 0.476, -16.044], [-0.968, 0.479, -16.041], [-11.648, 0.464, -16.016], [-11.657, 3.264, -16.023], [-14.322, 3.281, -16.008], [-8.972, 3.265, -15.996], [-14.322, 0.474, -15.995], [-8.974, 0.448, -15.983], [-6.298, 3.272, -15.988], [-6.299, 0.457, -15.983], [-2.271, 1.892, -14.393], [-13.019, 1.879, -14.353], [-7.632, 1.853, -14.352], [-15.787, 4.734, -14.314], [-4.806, 4.717, -14.304], [-13.047, 4.76, -14.23], [-10.341, 4.639, -14.255], [-7.58, 4.735, -14.18], [-11.947, 4.41, -12.085], [-4.044, 4.282, -12.006], [-2.06, 2.849, -11.993], [-15.995, 4.135, -11.98], [-8.128, 4.251, -11.903], [-13.828, 2.991, -11.706], [-6.101, 3.18, -11.441], [-10.033, 1.586, -10.163], [-1.999, 1.398, -10.045], [-13.996, 1.368, -9.973], [-6.032, 1.373, -9.917], [-16.019, 5.664, -10.034], [-8.174, 5.777, -10.002], [-4.01, 5.697, -9.977], [-11.87, 5.756, -9.983], [-10.014, 2.771, -8.081], [-1.994, 2.832, -8.017], [-13.996, 2.857, -8.0], [-6.052, 2.874, -7.969], [0.002, 4.252, -8.023], [-12.006, 4.258, -8.022], [-8.04, 4.275, -8.013], [-3.999, 4.241, -8.009], [-14.025, 1.417, -6.011], [-10.018, 1.417, -6.011], [-6.011, 1.417, -6.011], [-2.004, 1.417, -6.011], [-12.022, 0.0, -6.011], [-8.014, 0.0, -6.011], [-4.007, 0.0, -6.011], [0.0, 0.0, -6.011], [-12.022, 4.25, -4.007], [-8.014, 4.25, -4.007], [-4.007, 4.25, -4.007], [0.0, 4.25, -4.007], [-10.018, 2.834, -4.007], [-6.011, 2.834, -4.007], [-2.004, 2.834, -4.007], [-14.025, 2.834, -4.007], [-10.018, 1.417, -2.004], [-6.011, 1.417, -2.004], [-2.004, 1.417, -2.004], [-14.025, 1.417, -2.004], [-8.014, 0.0, -2.004], [-4.007, 0.0, -2.004], [0.0, 0.0, -2.004], [-12.022, 0.0, -2.004], [-8.014, 4.25, 0.0], [-4.007, 4.25, 0.0], [0.0, 4.25, 0.0], [-12.022, 4.25, 0.0], [-6.011, 2.834, 0.0], [-2.004, 2.834, 0.0], [-14.025, 2.834, 0.0], [-10.018, 2.834, 0.0], [-6.011, 1.417, 2.004], [-2.004, 1.417, 2.004], [-14.025, 1.417, 2.004], [-10.018, 1.417, 2.004], [-4.007, 0.0, 2.004], [0.0, 0.0, 2.004], [-12.022, 0.0, 2.004], [-8.014, 0.0, 2.004], [-4.007, 4.25, 4.007], [0.0, 4.25, 4.007], [-12.022, 4.25, 4.007], [-8.014, 4.25, 4.007], [-2.004, 2.834, 4.007], [-14.025, 2.834, 4.007], [-10.018, 2.834, 4.007], [-6.011, 2.834, 4.007], [-2.004, 1.417, 6.011], [-14.025, 1.417, 6.011], [-10.018, 1.417, 6.011], [-6.011, 1.417, 6.011], [0.0, 0.0, 6.011], [-12.022, 0.0, 6.011], [-8.014, 0.0, 6.011], [-4.007, 0.0, 6.011], [-4.007, 4.246, 7.983], [-8.052, 4.249, 8.023], [-15.992, 4.249, 8.022], [-12.022, 4.264, 8.066], [-6.036, 2.877, 7.954], [-1.979, 2.877, 7.954], [-10.045, 2.801, 8.054], [-13.998, 2.801, 8.054], [-4.008, 5.743, 9.912], [-1.984, 1.406, 9.901], [-6.031, 1.406, 9.901], [-8.023, 5.67, 10.019], [-16.021, 5.67, 10.019], [-12.022, 5.633, 10.131], [-10.017, 1.406, 10.118], [-14.027, 1.406, 10.117], [-2.02, 2.915, 11.75], [-5.996, 2.914, 11.75], [-4.008, 4.33, 11.876], [-12.022, 4.115, 12.09], [-9.895, 2.853, 12.115], [-14.149, 2.853, 12.115], [-7.932, 4.332, 12.072], [-0.084, 4.332, 12.072], [-5.532, 1.798, 13.942], [-2.479, 1.798, 13.942], [-4.008, 4.684, 14.306], [-6.998, 4.702, 14.348], [-1.017, 4.702, 14.347], [-12.022, 4.713, 14.439], [-14.602, 1.865, 14.474], [-9.442, 1.865, 14.475], [-5.407, 3.221, 15.955], [-2.608, 3.221, 15.955], [-2.617, 0.428, 15.993], [-5.398, 0.428, 15.993], [-13.351, 0.449, 16.13], [-10.694, 0.449, 16.131], [-13.346, 3.252, 16.148], [-10.699, 3.252, 16.148], [-15.979, 3.245, 16.146], [-8.066, 3.246, 16.147], [-8.059, 0.435, 16.16], [-15.985, 0.434, 16.16], [-4.007, 4.652, 17.694], [-14.671, 4.677, 17.755], [-9.375, 4.678, 17.755], [-12.023, 1.838, 17.792], [-6.699, 1.842, 17.79], [-1.316, 1.842, 17.79], [-4.007, 1.842, 17.804], [-6.641, 4.663, 17.825], [-1.373, 4.663, 17.826], [-12.023, 4.697, 17.891], [-14.677, 1.847, 17.963], [-9.369, 1.848, 17.963], [-13.358, 0.415, 19.804], [-10.687, 3.281, 19.8], [-2.678, 0.432, 19.731], [-0.017, 3.265, 19.768], [-7.998, 0.424, 19.765], [-5.335, 3.246, 19.731], [-16.046, 0.422, 19.767], [-13.358, 3.278, 19.802], [-5.335, 0.433, 19.73], [-2.678, 3.246, 19.732], [-10.687, 0.412, 19.804], [-7.997, 3.267, 19.766], [-14.7, 4.676, 21.625], [-12.024, 1.844, 21.606], [-4.005, 4.672, 21.603], [-1.341, 1.838, 21.593], [-9.347, 4.677, 21.622], [-6.672, 1.839, 21.589], [-14.713, 1.843, 21.612], [-12.024, 4.678, 21.641], [-4.005, 1.838, 21.599], [-1.354, 4.676, 21.607], [-9.335, 1.844, 21.607], [-6.658, 4.679, 21.604], [-13.371, 0.437, 23.451], [-10.675, 3.255, 23.448], [-2.678, 0.422, 23.462], [-0.014, 3.248, 23.455], [-8.004, 0.438, 23.449], [-5.338, 3.253, 23.456], [-16.042, 0.435, 23.461], [-13.371, 3.254, 23.453], [-5.336, 0.428, 23.457], [-2.677, 3.256, 23.462], [-10.674, 0.439, 23.45], [-8.004, 3.252, 23.443]]}}], "notes_on_the_results": {"notes": ["the search could add or remove atoms at the chemical potentials given, as if from a reservoir, and the interface energy includes what that gained; had the two crystals been their only source, with pure elements left over, the same cells would give 2.15 J/m², or less if those elements reacted in turn", "the calculated gap is 0.2 to 0.4 eV narrower than the measured one"]}, "run_times": ["structure search with the learned potential PET-MAD, 5 runs (96 to 203 atoms): 666 to 1,223 s each on 16 vCPUs (AMD EPYC).", "r²SCAN relaxation in our DFT code, 2 runs (187 to 203 atoms): 407 to 1,214 s each on 60 vCPUs (Intel Xeon).", "r²SCAN single point in our DFT code (187 atoms): 683 s on 60 vCPUs (Intel Xeon).", "r²SCAN single point in our DFT code (203 atoms): 714 s on 60 vCPUs (Intel Xeon)."]}